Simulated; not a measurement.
{"formula": "ScRuRhIn", "space_group": "Pmmm", "property": "optical response and colour of a metal", "method": {"name": "r²SCAN", "program": "dft", "known_error": "In our tests on 21 metals, its reflectance near 633 nm missed the measured one by 4 percentage points in the median, but by 19 to 28 in copper, TiN and AuAl₂, and in an earlier test by 38 in VN."}, "notes": ["The spectrum is that of independent particles, without local fields or spin–orbit coupling. The free electrons' damping isn't calculated, but taken as 0.1 eV. The transitions between bands are smeared by 0.1 eV, and their lifetimes, which would smooth peaks and dips, are left out.", "A reflectance is a flat surface's at normal incidence, and the colour is that of its mirror reflection in daylight. They and ε are means over polarisations. The film is free-standing and has that mean ε, and the sunlight is AM1.5G. The sphere is far smaller than the wavelength, and a value for a range is a mean over photon energy. The dip is the lowest clear local minimum from 390 to 750 nm, and its place is only rough.", "The lowest plasmon is taken as the first energy at which ε₁ rises through zero with an ε₂ under 2, or under 5 if that zero is sharp. The strongest peak of energy loss can lie far higher. Over 8 eV ε₁ often grazes zero, so the plasmon can be many eV wide, and another zero could have counted. Its energy hasn't been tested against measurement."], "values": {"unscreened_plasma_energy_of_free_electrons_eV": 4.66, "least_unscreened_plasma_energy_over_polarisations_eV": 4.55, "polarisation_of_plasmon_and_onset": "none, as they are those of the mean ε", "lowest_plasmon_eV": 12.54, "interband_onset_eV": null, "reflectance_percent": {"450 nm": 45, "550 nm": 46, "633 nm": 50, "650 nm": 50}, "permittivity_at_633_nm": {"ε1": 3.8, "ε2": 20}, "dip_in_reflectance": {"wavelength_nm": 410, "reflectance_percent": 43}, "interband_ε2": {"0.5 eV": 42, "0.75 eV": 26, "1 eV": 17, "1.25 eV": 16, "1.5 eV": 15, "2 eV": 19, "3 eV": 13, "5 eV": 12}, "colour_CIELAB": {"L*": 74, "a*": 1, "b*": 2, "C*": 3}, "sunlight_absorbed_by_an_opaque_piece_percent": 48, "daylight_through_a_10_nm_film_percent": 27, "width_of_hyperbolic_range_eV": 0.0, "absorption_of_a_small_sphere_in_water_um2_per_um3": {"400 to 700 nm": 13, "700 to 1350 nm": 7.1}, "mean_interband_ε2_from_800_to_2500_nm": 22}, "structure": {"cell": {"a": 3.282, "b": 4.444, "c": 4.467}, "sites": [["Sc", "1a", 0, 0, 0], ["Ru", "1f", 0.5, 0.5, 0], ["Rh", "1d", 0.5, 0, 0.5], ["In", "1g", 0, 0.5, 0.5]], "relaxed_in": "r²SCAN", "starting_structure": "a calculated one from the Alexandria database"}, "ground_state": {"method": "r²SCAN", "program": "dft", "energy_above_hull_meV_per_atom": 1, "magnetic_order": "none"}, "notes_on_the_results": {"notes": ["The free electrons' plasma energy is 4.66 eV (4.6 along a, 4.5 along b and 4.9 along c). The mean ε₁ first rises through zero at 1.21 eV, but with an ε₂ of 17 that is too damped to count as a plasmon. The lowest zero that is sharp, or has little loss, is the plasmon at 12.54 eV.", "Up to 8 eV, the mean ε₂ of the transitions between bands has local peaks of 20 at 1.9 eV and 16 at 3.6 eV. It is already over 1 at 0.3 eV, the lowest energy that is looked at, so no onset is given. A clear window, in which it stays under 1 just above the plasmon, is looked for only where the plasmon lies under 5 eV.", "At 633 nm, depending on the polarisation, it reflects 46% along a, 50% along b and 55% along c, a contrast of 9 points.", "The absorption of a small sphere of it in water has no strong, clear peak between 0.5 and 5 eV, but rises to 47 μm² per μm³ by 5 eV. The sphere's plasmon needs ε₁ near −3.5 and a small ε₂.", "From 3.86 eV to 4.24 eV, ε₁ is negative for one polarisation and positive for another, and that is the widest of several such stretches. But to count as hyperbolic it has to be larger in size than ε₂ in both, and no such range is 0.05 eV wide. Within that stretch it comes nearest at 3.94 eV, where ε is 0.30 + 17i along a, −1.2 + 17i along b and 1.0 + 14i along c."]}, "run_times": {"this_property": ["r²SCAN single point with independent-particle optics (4 atoms, 882 k-points, 441-point k-mesh for the optics, 65 bands, k·p interpolation between the k-points): 43 s on 4 vCPUs (AMD EPYC)."]}}